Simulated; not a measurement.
{"material": "amorphous SiO₂/largely crystalline HfO₂ with an oxide layer of 75% Dy and 25% Y", "family": "dipole layers between amorphous silica and largely crystalline hafnia", "design": {"dopant": "Y", "codopant": "Dy", "share": 75}, "added_cations_1e14_per_cm2": {"Dy": 5.44, "Y": 1.81}, "method": "Learned potentials made this structure. NEP89 quenched the two films, and PET-MAD relaxed them, and then, with every mass set to 25 u, melted the middle of the stack at 5000 K, held it at 3200 K for 4.5 ps, cooled it to 1400 K in 9 ps and then to 100 K, and relaxed it. r²SCAN in our DFT code at 500 eV (PAW, Γ point, dipole correction) then relaxed it for up to 12 steps, towards 0.12 eV/Å. Atoms tagged 0 stayed where the potentials put them, and those tagged 2 moved as one body. The undoped stacks' and crystalline oxides' values were calculated beforehand in our DFT code, with the same PAW files. A threshold shift is the vacuum step of a blank, which is the same stack with a layer of HfO₂, less this stack's. The learned potential is poor for open 4f shells, so it melted Y in place of Dy, and only the DFT relaxation tells the two apart. There Dy is trivalent, with its 4f electrons held in the core, so their levels are left out of the gap.", "check_against_measurements": "This method missed its check: for six elements, differences between mean shifts were 0.32 V off, where 0.25 was allowed and predicting no change gives 0.44. That supports a large change's direction, and not its size. The other quantities are unchecked. Measured with Dy alone, in other stacks: about −0.25 V from a 1 nm cap, of which an unknown share reached the interface (Van Elshocht et al., Journal of Vacuum Science and Technology B 27, 209, 2009). Measured with Y alone, in other stacks: −0.14 V for 0.1 nm of its oxide, and −0.22 V for 0.7 nm (Zheng et al., IEEE Transactions on Electron Devices, 2022).", "limits": "There is no silicon channel, gate metal or fixed charge, and the layer was put at the interface by hand. The potentials have no explicit long-range electrostatics. PET-MAD's energies favour large dipoles more than r²SCAN's do, so it probably exaggerates differences between layers. The slab's free faces can set its gap. The melt's height is fixed by an assumed volume for each oxide, which the added thickness mostly repeats.", "note": "This is one small glass. Its step scatters from glass to glass by 0.6 to 1.2 V, depending on the layer, so only the mean of many is a prediction. A state's shares are as our DFT code divides it among the atoms, and another division would give other shares.", "caution": "Some of these results are doubtful; see the notes after them.", "zero_of_the_shifts": "The blank only adds HfO₂ to HfO₂, which should shift nothing, yet its vacuum step lies 0.26 ± 0.05 V from that of the stack with no layer, for an unknown cause. So the zero of these shifts is unsure by about that much, and those from the blank were mostly more negative than the measured ones.", "threshold_shift_of_all_cells_V": {"mean": -0.321, "standard_error": 0.068, "cells": 128, "mean_from_the_stack_with_no_layer": -0.056}, "r2SCAN": {"vacuum_step_hafnia_less_silica_eV": -0.118, "slab_gap_eV": 4.246, "highest_filled_state_shares": {"O": 0.95, "Si": 0.0, "Hf": 0.05, "Dy": 0.0, "Y": 0.0}, "lowest_empty_state_shares": {"O": 0.67, "Si": 0.15, "Hf": 0.04, "Dy": 0.13, "Y": 0.01}, "threshold_shift_V": -1.31, "largest_force_left_eV_per_angstrom": 0.106, "dopants": {"Dy": {"effective_coordination_number": 5.53, "oxygen_bond_angstrom": 2.264, "share_of_its_oxygens_on_Si": 0.43, "share_of_its_oxygens_on_Hf": 0.71}, "Y": {"effective_coordination_number": 5.49, "oxygen_bond_angstrom": 2.308, "share_of_its_oxygens_on_Si": 0.82, "share_of_its_oxygens_on_Hf": 0.36}}, "Si_O_Si_bridges": 39, "oxygens_on_one_Si": 18, "O_O_bonds": 0}, "structure_from_the_learned_potentials": {"cell_angstrom": [10.5, 10.5, 29.0], "elements": "O Si Si Si O O O Si O O O Si Si O Si O Si Si Si O Si O O Si O O O Si Si O O O O O Si O O Si O O Si O O O O Si O O Si O O O O Si O Si O O O Si Si O O Si O O O O O O O O O O O O O O O Hf O O O Hf O O O Hf O O Hf O Hf O O O O Hf O O O Hf O O Hf O O Hf Hf Hf O O O Hf O Hf O O O O O Hf Hf Hf Hf O O O Hf Hf O O Hf O O O Hf Hf Hf O Hf O O O O O O O Dy O O Dy O O O O O Dy Y Dy Dy O Dy Y", "tags": "00111100000110111001000110100110001110100111110011010100111110001101111012212111111212121221211121122221122121122121221212122111122212221121222111111111111111111111", "positions_angstrom": [[3.377, 3.662, 5.77], [4.443, 4.417, 6.754], [7.272, 6.625, 8.933], [2.205, 8.234, 10.949], [10.2, 6.145, 11.441], [2.732, 5.327, 12.912], [4.053, 10.207, 8.219], [3.452, 9.07, 7.216], [10.32, 10.194, 5.584], [0.429, 7.787, 6.867], [9.6, 4.135, 7.082], [6.074, 9.795, 11.888], [3.964, 0.141, 9.784], [0.727, 4.237, 5.127], [5.335, 4.624, 18.171], [2.799, 9.664, 10.463], [2.759, 7.251, 15.949], [1.226, 7.245, 8.216], [0.24, 4.218, 8.2], [3.6, 5.027, 18.568], [5.361, 7.169, 6.699], [0.87, 9.965, 8.039], [9.397, 2.346, 5.093], [9.772, 7.357, 10.551], [0.825, 1.41, 9.78], [4.699, 8.564, 6.312], [9.997, 0.32, 12.391], [9.644, 3.925, 5.495], [10.428, 0.563, 8.714], [9.263, 8.579, 11.445], [9.235, 0.006, 9.688], [4.219, 6.012, 6.632], [7.773, 5.666, 7.726], [6.551, 6.678, 5.707], [0.714, 2.893, 10.472], [4.291, 4.378, 10.811], [10.101, 3.692, 9.562], [0.819, 9.331, 6.539], [6.98, 8.787, 15.313], [2.749, 7.837, 8.054], [1.814, 3.294, 5.973], [8.74, 7.316, 9.286], [1.542, 8.287, 12.392], [8.755, 2.314, 15.566], [7.577, 6.249, 13.108], [3.709, 5.64, 11.677], [6.019, 4.172, 6.362], [0.948, 5.666, 8.312], [9.02, 10.168, 11.301], [5.328, 10.27, 10.526], [9.992, 1.498, 7.461], [4.287, 6.902, 15.466], [1.41, 1.772, 5.563], [3.604, 3.391, 9.704], [2.364, 9.515, 6.088], [7.235, 5.285, 6.217], [5.112, 6.043, 12.48], [3.83, 1.774, 9.853], [0.838, 7.839, 9.789], [8.005, 5.268, 14.388], [6.549, 6.634, 11.926], [4.112, 3.984, 8.279], [5.928, 7.349, 8.227], [10.37, 1.303, 5.879], [6.826, 6.051, 10.408], [0.395, 3.035, 11.994], [1.483, 3.366, 7.571], [7.52, 0.086, 11.802], [5.201, 10.023, 13.193], [8.299, 6.102, 15.772], [6.419, 8.214, 11.726], [8.346, 4.826, 5.1], [1.518, 3.993, 19.517], [3.397, 5.343, 22.089], [10.396, 0.092, 22.086], [8.686, 1.316, 20.229], [6.895, 7.87, 21.899], [5.092, 6.725, 20.35], [4.769, 3.833, 16.765], [1.646, 0.248, 18.726], [2.567, 7.181, 17.583], [1.608, 1.53, 20.263], [0.033, 6.314, 18.113], [10.396, 3.869, 23.475], [6.293, 5.965, 18.179], [8.645, 2.575, 23.846], [7.136, 1.163, 18.065], [1.646, 1.206, 22.369], [1.777, 5.981, 15.573], [5.145, 7.828, 23.854], [3.397, 3.868, 23.472], [4.91, 0.596, 16.405], [5.148, 1.205, 22.369], [2.521, 8.722, 15.28], [10.286, 1.347, 18.326], [5.314, 3.855, 19.676], [3.395, 2.616, 21.886], [8.683, 10.311, 18.527], [5.28, 1.409, 20.287], [1.65, 5.015, 23.906], [3.396, 0.09, 22.083], [8.646, 6.461, 22.386], [1.645, 2.575, 23.84], [9.288, 10.076, 16.6], [8.658, 8.232, 15.972], [8.646, 10.272, 23.903], [10.397, 5.345, 22.093], [6.734, 7.622, 19.517], [10.395, 9.125, 23.482], [0.082, 2.093, 16.437], [1.81, 3.385, 16.459], [5.146, 2.574, 23.841], [10.389, 2.62, 21.888], [1.57, 5.076, 17.66], [5.147, 5.014, 23.904], [10.342, 7.527, 19.69], [10.387, 7.872, 21.9], [8.643, 7.829, 23.861], [1.799, 0.707, 16.76], [6.895, 2.618, 21.886], [1.656, 6.83, 20.215], [8.646, 1.208, 22.372], [7.01, 2.55, 19.706], [5.148, 6.457, 22.382], [6.898, 3.867, 23.474], [7.091, 9.572, 19.568], [3.439, 1.798, 18.422], [8.599, 3.897, 19.844], [3.379, 2.066, 16.311], [3.396, 9.123, 23.478], [6.898, 5.343, 22.091], [1.647, 10.27, 23.9], [10.28, 2.861, 19.737], [5.145, 10.27, 23.901], [1.643, 7.829, 23.853], [8.648, 5.016, 23.907], [3.489, 7.52, 19.43], [3.362, 3.15, 19.866], [6.896, 9.123, 23.48], [0.065, 9.446, 19.208], [1.646, 6.458, 22.383], [6.897, 0.09, 22.086], [3.394, 7.868, 21.898], [8.576, 6.662, 20.203], [4.152, 2.678, 14.631], [3.044, 9.504, 19.316], [9.424, 4.6, 13.933], [0.578, 1.4, 14.588], [5.16, 10.49, 18.637], [5.112, 8.337, 18.381], [10.196, 3.814, 17.669], [0.834, 9.709, 14.057], [8.414, 7.997, 18.038], [10.136, 7.996, 14.553], [2.071, 3.68, 10.076], [6.746, 4.247, 14.628], [6.899, 3.652, 17.862], [9.552, 2.291, 13.413], [0.586, 6.115, 13.453], [8.496, 5.297, 17.986], [6.644, 2.362, 16.119], [3.19, 6.938, 10.794], [4.942, 9.18, 15.132], [4.5, 4.8, 14.576]]}, "structure_after_r2SCAN": {"cell_angstrom": [10.5, 10.5, 29.0], "elements": "O Si Si Si O O O Si O O O Si Si O Si O Si Si Si O Si O O Si O O O Si Si O O O O O Si O O Si O O Si O O O O Si O O Si O O O O Si O Si O O O Si Si O O Si O O O O O O O O O O O O O O O Hf O O O Hf O O O Hf O O Hf O Hf O O O O Hf O O O Hf O O Hf O O Hf Hf Hf O O O Hf O Hf O O O O O Hf Hf Hf Hf O O O Hf Hf O O Hf O O O Hf Hf Hf O Hf O O O O O O O Dy O O Dy O O O O O Dy Y Dy Dy O Dy Y", "tags": "00111100000110111001000110100110001110100111110011010100111110001101111012212111111212121221211121122221122121122121221212122111122212221121222111111111111111111111", "positions_angstrom": [[3.377, 3.662, 5.77], [4.443, 4.417, 6.754], [7.277, 6.64, 8.91], [2.192, 8.261, 10.917], [10.194, 6.098, 11.296], [2.724, 5.323, 12.783], [4.053, 10.207, 8.219], [3.452, 9.07, 7.216], [10.32, 10.194, 5.584], [0.429, 7.787, 6.867], [9.6, 4.135, 7.082], [6.082, 9.782, 11.8], [3.968, 0.157, 9.773], [0.727, 4.237, 5.127], [5.305, 4.55, 17.88], [2.809, 9.683, 10.447], [2.739, 7.155, 15.752], [1.226, 7.245, 8.216], [0.24, 4.218, 8.2], [3.58, 4.918, 18.266], [5.361, 7.169, 6.699], [0.87, 9.965, 8.039], [9.397, 2.346, 5.093], [9.76, 7.358, 10.492], [0.825, 1.408, 9.777], [4.699, 8.564, 6.312], [10.024, 0.282, 12.298], [9.644, 3.925, 5.495], [10.428, 0.563, 8.714], [9.238, 8.541, 11.418], [9.222, -0.02, 9.647], [4.219, 6.012, 6.632], [7.773, 5.666, 7.726], [6.551, 6.678, 5.707], [0.742, 2.897, 10.46], [4.319, 4.396, 10.771], [10.106, 3.666, 9.55], [0.819, 9.331, 6.539], [6.967, 8.696, 15.031], [2.749, 7.837, 8.054], [1.814, 3.294, 5.973], [8.725, 7.37, 9.227], [1.517, 8.291, 12.343], [8.716, 2.259, 15.332], [7.58, 6.248, 12.986], [3.706, 5.68, 11.577], [6.019, 4.172, 6.362], [0.948, 5.666, 8.312], [9.016, 10.127, 11.256], [5.365, 10.304, 10.447], [9.992, 1.498, 7.461], [4.262, 6.799, 15.286], [1.41, 1.772, 5.563], [3.614, 3.391, 9.698], [2.364, 9.515, 6.088], [7.235, 5.285, 6.217], [5.092, 6.121, 12.379], [3.822, 1.781, 9.847], [0.823, 7.874, 9.754], [7.975, 5.198, 14.21], [6.545, 6.648, 11.829], [4.112, 3.984, 8.279], [5.928, 7.349, 8.227], [10.37, 1.303, 5.879], [6.853, 6.005, 10.35], [0.462, 3.077, 11.979], [1.483, 3.366, 7.571], [7.529, 0.075, 11.772], [5.163, 9.975, 13.071], [8.247, 6.018, 15.596], [6.448, 8.217, 11.559], [8.346, 4.826, 5.1], [1.502, 3.903, 19.268], [3.359, 5.266, 21.769], [10.358, 0.015, 21.766], [8.659, 1.214, 19.902], [6.858, 7.794, 21.579], [5.062, 6.67, 20.036], [4.756, 3.724, 16.478], [1.628, 0.174, 18.392], [2.515, 7.104, 17.373], [1.573, 1.431, 19.945], [-0.017, 6.266, 17.822], [10.359, 3.792, 23.155], [6.257, 5.896, 17.888], [8.607, 2.498, 23.526], [7.114, 1.085, 17.739], [1.608, 1.129, 22.049], [1.754, 5.897, 15.368], [5.108, 7.751, 23.535], [3.359, 3.791, 23.152], [4.887, 0.534, 16.109], [5.11, 1.128, 22.049], [2.51, 8.632, 15.112], [10.274, 1.267, 18.019], [5.294, 3.771, 19.377], [3.357, 2.54, 21.566], [8.657, 10.228, 18.205], [5.217, 1.349, 19.963], [1.612, 4.939, 23.586], [3.358, 0.013, 21.763], [8.608, 6.384, 22.066], [1.608, 2.498, 23.52], [9.33, 9.985, 16.253], [8.636, 8.136, 15.709], [8.609, 10.195, 23.583], [10.359, 5.268, 21.774], [6.695, 7.577, 19.217], [10.358, 9.048, 23.162], [0.053, 2.087, 16.178], [1.806, 3.325, 16.247], [5.108, 2.497, 23.521], [10.351, 2.544, 21.568], [1.539, 5.012, 17.452], [5.109, 4.938, 23.585], [10.312, 7.475, 19.39], [10.35, 7.795, 21.58], [8.606, 7.752, 23.541], [1.751, 0.594, 16.387], [6.857, 2.542, 21.566], [1.619, 6.746, 19.902], [8.608, 1.131, 22.052], [6.985, 2.464, 19.401], [5.111, 6.38, 22.063], [6.86, 3.79, 23.154], [7.045, 9.526, 19.256], [3.375, 1.68, 18.092], [8.567, 3.796, 19.58], [3.324, 1.979, 15.981], [3.359, 9.047, 23.158], [6.86, 5.267, 21.771], [1.61, 10.194, 23.58], [10.26, 2.771, 19.451], [5.107, 10.193, 23.581], [1.606, 7.752, 23.533], [8.61, 4.94, 23.587], [3.451, 7.493, 19.187], [3.355, 3.034, 19.551], [6.859, 9.046, 23.161], [0.054, 9.377, 18.882], [1.609, 6.381, 22.063], [6.859, 0.013, 21.766], [3.356, 7.791, 21.578], [8.536, 6.585, 19.87], [4.074, 2.615, 14.309], [3.026, 9.461, 19.022], [9.394, 4.549, 13.758], [0.571, 1.474, 14.344], [5.122, 10.431, 18.316], [5.072, 8.274, 18.058], [10.168, 3.762, 17.435], [0.8, 9.706, 14.078], [8.389, 7.992, 17.766], [10.144, 7.889, 14.377], [2.082, 3.698, 10.04], [6.715, 4.173, 14.374], [6.88, 3.581, 17.581], [9.476, 2.26, 13.216], [0.572, 6.046, 13.319], [8.462, 5.224, 17.782], [6.604, 2.285, 15.852], [3.164, 6.96, 10.697], [4.923, 9.063, 14.978], [4.469, 4.718, 14.377]]}, "notes_on_the_results": {"known_limit": "Where our DFT code holds a lanthanide's 4f shell in the core, it uses pslibrary's PAW files with an added f projector. That projector was set by agreement with VASP, so a repeat in VASP isn't wholly independent. "}, "run_times": ["melt and quench of 2 cells with the learned potential PET-MAD, 64 runs (164 atoms): 2,912 to 4,964 s each on 4 vCPUs (AMD EPYC, Intel Xeon).", "r²SCAN relaxation in our DFT code, 128 runs (164 atoms): 131 to 1,145 s each on 16 vCPUs (AMD EPYC, Intel Xeon).", "HSE06 single point in our DFT code, 4 runs (164 atoms): 548 to 1,209 s each on 16 vCPUs (AMD EPYC, Intel Xeon)."]}